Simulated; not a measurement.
{"formula": "Ir2CuSn", "space_group": "Fm-3m", "property": "Mössbauer parameters", "of": {"nucleus": "119Sn"}, "method": {"name": "r²SCAN", "program": "dft", "known_error": "In our tests its isomer shifts missed 27 measured ones by 0.12 mm/s on average, and its splittings were typically a quarter off, and too large for tin(II)."}, "notes": ["The parameters are for atoms at rest. Velocities are for the γ ray of 23.87 keV.", "The isomer shift is against CaSnO₃ or SnO₂, from the density at the nucleus by a straight line that is fitted to the measured shifts of 27 sites. How well it ranks similar crystals hasn't been tested.", "The values leave out spin–orbit coupling."], "values": {"sites": {"Sn": {"isomer_shift_mm_per_s": 1.03, "quadrupole_splitting_mm_per_s": 0}}}, "structure": {"cell": {"a": 6.194}, "sites": [["Ir", "8c", 0.25, 0.25, 0.25], ["Cu", "4a", 0, 0, 0], ["Sn", "4b", 0.5, 0.5, 0.5]], "relaxed_in": "r²SCAN", "starting_structure": "a calculated one from the Alexandria database"}, "ground_state": {"method": "r²SCAN", "program": "dft", "energy_above_hull_meV_per_atom": 97, "magnetic_order": "none"}, "notes_on_the_results": {"notes": ["By Löwdin's projections, Sn's valence shell holds 1.31 s and 2.88 p electrons. These counts move charge from anions to cations, so they compare only between sites with like neighbours, and to about 0.03 electron. In a few test crystals an s electron was worth about +3.6 mm/s of shift, and a p electron −0.4."]}, "run_times": {"this_property": ["r²SCAN single point with electric field gradients, 2 runs (4 atoms): 20 s (19×19×19 k-mesh) and 40 s (26×26×26 k-mesh) on 4 vCPUs (Intel Xeon).", "r²SCAN single point (4 atoms, 15×15×15 k-mesh): 15 s on 4 vCPUs (Intel Xeon).", "Together these used 5.0 vCPU-minutes."]}}